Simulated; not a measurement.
{"formula": "V6Ru5Ir", "space_group": "P2/m", "property": "electric field gradients and quadrupole couplings", "method": {"name": "r²SCAN", "program": "dft", "known_error": "These runs use the DFT code's usual PAW data, as the ground state did."}, "notes": ["The gradients are for atoms at rest. Vzz is the tensor's principal value of largest size. A coupling is the size of eQVzz/h, for the isotope's tabulated quadrupole moment Q (Stone, IAEA, INDC(NDS)-0833, 2021). A site's number counts its element's sites in the structure's order.", "Spin–orbit coupling is left out, which can move the gradients at and beside Ir. In our tests it moved some heavy elements' by next to nothing, and Bi's in Bi₂Se₃ by over half.", "The gradients are those of the magnetic state, whose order, uneven filling of the orbitals or slight distortion can give a site a gradient or an asymmetry that the structure's symmetry forbids. Where it makes a site's atoms differ, the largest is given. An NQR line leaves out the hyperfine field of that order, which would split it.", "The remaining notes are on the crystal's structure and ground state.", "r²SCAN can give a metal moments that are too large, or that the real one lacks, and can choose the wrong order."], "caution": "Some of these results are doubtful; see the notes after them.", "structure": {"cell": {"a": 4.346, "b": 5.769, "c": 6.645, "beta": 103.81}, "sites": [["V", "2i", 0, 0.2469, 0], ["V", "4o", 0.369, 0.2492, 0.646], ["Ru", "1d", 0.5, 0, 0], ["Ru", "2m", 0.1124, 0, 0.3138], ["Ru", "2n", 0.1116, 0.5, 0.3125], ["Ir", "1e", 0.5, 0.5, 0]], "relaxed_in": "r²SCAN", "starting_structure": "a calculated one from the Alexandria database"}, "values": {"sites": {"V1": {"Vzz_1e21_V_per_m2": -1.64, "asymmetry": 0.87, "isotope": "51V", "quadrupole_coupling_size_MHz": 2.06, "highest_NQR_line_MHz": 0.406}, "V2": {"Vzz_1e21_V_per_m2": -0.77, "asymmetry": 0.56, "isotope": "51V", "quadrupole_coupling_size_MHz": 0.964, "highest_NQR_line_MHz": 0.2}, "Ru1": {"Vzz_1e21_V_per_m2": 2.25, "asymmetry": 0.39, "isotope": "101Ru", "quadrupole_coupling_size_MHz": 25.0, "highest_NQR_line_MHz": 7.29}, "Ru2": {"Vzz_1e21_V_per_m2": -2.77, "asymmetry": 0.21, "isotope": "101Ru", "quadrupole_coupling_size_MHz": 30.8, "highest_NQR_line_MHz": 9.16}, "Ru3": {"Vzz_1e21_V_per_m2": 2.5, "asymmetry": 0.74, "isotope": "101Ru", "quadrupole_coupling_size_MHz": 27.8, "highest_NQR_line_MHz": 7.69}, "Ir": {"Vzz_1e21_V_per_m2": -5.75, "asymmetry": 0.99, "isotope": "191Ir", "quadrupole_coupling_size_MHz": 113, "highest_NQR_line_MHz": 65.2}}}, "ground_state": {"method": "r²SCAN", "program": "dft", "energy_above_hull_meV_per_atom": 27, "magnetic_order": "antiferromagnetic"}, "notes_on_the_results": {"notes": ["By Löwdin's projections in the DFT code, Ir's d orbitals hold 7.91 electrons, and dxy + dx²−y² − (dxz + dyz)/2 − dz² is −0.03, with z along the axis of Vzz. These counts move charge from anions to cations, so they compare only between sites with like neighbours, and to about 0.03 electron. A positive imbalance makes Vzz more positive, but uneven p orbitals, which aren't counted, often outweigh it.", "The gradient at Ir is less sure than the known error says.", "At V1, V2, Ru1, Ru2 and Ru3, a coarser mesh of k-points may change the gradient by up to a quarter, or by 0.04 × 10²¹ V/m² where it is small.", "Where the asymmetry is near 1, Vzz's sign and axis say little.", "The remaining notes are on the crystal's structure and ground state.", "The crystal's relaxation began in space group Cmmm with 12 atoms in the primitive cell, and didn't keep that symmetry.", "Against the structure on which the magnetic orders were first compared, the lowest one's relaxation strains the crystal by up to 4.7% and shifts atoms by up to 0.20 Å."]}, "run_times": {"this_property": ["r²SCAN single point with electric field gradients (24 atoms, 576 k-points, spin-polarised): 4.1 min on 16 vCPUs (Intel Xeon).", "r²SCAN single point with electric field gradients on a coarser k-mesh as a check (24 atoms, 294 k-points, spin-polarised): 85 s on 16 vCPUs (Intel Xeon).", "r²SCAN single point (24 atoms, 294 k-points, spin-polarised): 3.6 min on 16 vCPUs (Intel Xeon).", "Together these used 2.4 vCPU-hours."]}}